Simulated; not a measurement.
{"formula": "Cd2BeO3", "space_group": "Cmc2_1", "property": "second-order optical susceptibility", "method": {"name": "r²SCAN perturbation theory to third order, for the electrons at low frequency with the ions held", "program": "The DFT code, with our own scripts for the figures over directions", "known_error": "In our tests on CdTe, ZnGeP₂, GaAs and ZnO, whose gaps in r²SCAN are under 1.5 eV, the largest entries were 1.2, 1.2, 1.35 and 3.2 times those measured with infrared light (ZnO's by Zu et al., arXiv:2304.14532), and a smaller entry was far rougher."}, "notes": ["The response has local fields but no excitons, and keeps r²SCAN's own gap, which is about 1.2 eV on its k-mesh, though a mesh can miss the band edges.", "d is half of χ⁽²⁾, in Voigt's notation with x, y and z along a, b and c. Symmetry, and Kleinman's at low frequency, gives the entries that aren't listed, and all change sign in the inverted crystal.", "A powder's d is Kurtz and Perry's root mean square over orientations, which ignores phase matching. The largest d is a size, without its sign.", "Miller's ratio is the powder's d over the cube of the mean linear susceptibility.", "The remaining notes are on the crystal's structure and ground state.", "The gap of an oxide of Zn, Cd, In or tetravalent Sn in r²SCAN is often half the real one."], "structure": {"cell": {"a": 10.066, "b": 5.78, "c": 4.972}, "sites": [["Cd", "8b", 0.1554, 0.186, 0], ["Be", "4a", 0, 0.3484, 0.4795], ["O", "4a", 0, 0.4127, 0.1562], ["O", "8b", 0.1367, 0.1936, 0.5453]], "relaxed_in": "r²SCAN", "starting_structure": "a calculated one from the Alexandria database"}, "values": {"powder_d_pm_per_V": 6.5, "largest_d_with_pump_and_harmonic_polarised_alike_pm_per_V": 14.8, "light_polarised_for_that_d": "along c", "d_pm_per_V": {"d33": 14.8, "d31": -5.68, "d32": -0.45}, "refractive_indices_for_light_polarised": {"along a": 2.117, "along b": 2.121, "along c": 2.144}, "miller_ratio_pm_per_V": 0.148}, "ground_state": {"method": "r²SCAN", "program": "dft", "energy_above_hull_meV_per_atom": 82, "magnetic_order": "none"}, "run_times": {"this_property": ["r²SCAN DFPT Raman tensors and χ⁽²⁾ with their ground state (12 atoms, 80 k-points, 891-point k-mesh for the density and further k-points of its own for the field's response): 7.7 min on 16 vCPUs (AMD EPYC)."]}}